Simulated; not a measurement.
{"formula": "BaNi4As2", "space_group": "Cmmm", "property": "orbital make-up of the electronic states", "method": {"name": "r²SCAN, with Löwdin's projections of the states", "program": "our DFT code", "known_error": "In our tests on 61 crystals, our DFT code and VASP agreed within 0.05 eV on a centre and 1 point on a share nine times in ten, but another choice of orbitals often changes a share by 10 to 60% of itself, and typically moves a centre by 0.1 eV, or by 0.3 for an early metal's d and 0.7 for a metal's p."}, "notes": ["Our DFT code projects the states on free atoms' orbitals, made orthogonal by Löwdin's method, and our own script averages over energy, so counts and shares are approximate.", "A shell's centre is the mean energy of the middle 80% of its filled states, over all its element's atoms, and its marks are the means around their 10% and 90% points. Its count includes its share of the bonds, so a formally empty shell has one too.", "Energies are from the Fermi level, and states are counted down to −12 eV, or −17 for Ba 5p, As 4s and As 4p. A shell may have gaps between its marks, so its centre is a mean and needn't be a level. Weight in a distant band can pull a mark far out, and the centre too.", "Densities of states are of both spins, and are converged to about 5%, except beside narrow peaks and in dips. Those at the Fermi level are averaged over about 0.1 eV, so beside a steep edge they take in its tail.", "The rest of the states lies in shells that aren't named, such as most elements' outer s, or in no orbital, as between the atoms. Most metals' empty p shells aren't projected on, so their neighbours' counts and shares take in part of that weight.", "The empty d shell of Ba is projected on for the shares, and not for the counts.", "The d shell of Ba is wide enough to take in part of the neighbours' states, so its weight at the Fermi level can be too high.", "These states are calculated without spin–orbit coupling, which would split Ba 5p."], "caution": "The crystal's structure or ground state is in some doubt; see the notes after the results.", "values": {"filled_shells": {"Ba 5p": {"electrons_per_atom": 6.0, "centre_eV": -14.11, "lower_mark_eV": -14.7, "upper_mark_eV": -13.0}, "Ni 3d": {"electrons_per_atom": 8.9, "centre_eV": -2.01, "lower_mark_eV": -3.8, "upper_mark_eV": -0.7}, "As 4s": {"electrons_per_atom": 1.7, "centre_eV": -11.67, "lower_mark_eV": -13.0, "upper_mark_eV": -7.3}, "As 4p": {"electrons_per_atom": 4.2, "centre_eV": -3.9, "lower_mark_eV": -5.8, "upper_mark_eV": -1.1}}, "states_at_the_fermi_level_per_eV_per_atom": 0.76, "mean_states_per_eV_per_atom_in_ranges_from_the_fermi_level": {"−1.5 to 0 eV": 1.32, "−0.3 to 0 eV": 0.58, "0 to 0.3 eV": 0.8, "0 to 1.5 eV": 0.55}, "shares_at_the_fermi_level_percent": {"Ni 3d": 73, "As 4p": 15, "Ba 5d": 5, "As 4s": 1, "the rest": 5}, "states_at_the_fermi_level_per_eV_per_atom_of_its_element": {"Ba 5d": 0.28, "Ni 3d": 0.98, "As 4s": 0.024, "As 4p": 0.41}}, "structure": {"cell": {"a": 3.881, "b": 15.963, "c": 3.864}, "sites": [["Ba", "2a", 0, 0, 0], ["Ni", "4i", 0, 0.2988, 0], ["Ni", "4j", 0, 0.2008, 0.5], ["As", "4j", 0, 0.3768, 0.5]], "relaxed_in": "r²SCAN", "starting_structure": "a calculated one from the Alexandria database"}, "ground_state": {"method": "r²SCAN", "program": "our DFT code", "energy_above_hull_meV_per_atom": 67, "magnetic_order": "antiferromagnetic", "kind_of_order_is_decided_in_this_method": false}, "notes_on_the_results": {"notes": ["Within 1.5 eV of the Fermi level the density of states, per eV and atom and averaged over about 0.1 eV, is highest (2.23) at −0.90 eV. It stays above half of that from −2.33 to −0.53 eV, which reaches beyond those 1.5 eV. Within 1.5 eV of the Fermi level it is lowest (0.37) at +0.95 eV.", "The remaining notes are on the crystal's structure and ground state.", "Another structure of this formula, one from Alexandria in space group R-3m, lies 9 meV per atom below the crystal.", "The magnetic order is undecided, since the lowest states are too close to rank with confidence. DFT often gives a metal weak moments that the real one lacks, so this one's may not be real."]}, "run_times": {"this_property": ["Our DFT code, r²SCAN single point with density of states, 2 runs (7 atoms, 900 k-points, 17×17×17 k-mesh for the density of states, spin-polarised): 3.5 to 4.9 min each on 16 vCPUs (Intel Xeon).", "Of these, the runs added for the analysis of the shells (methods run: r²SCAN) used 56 vCPU-minutes.", "Of these, the runs added for the analysis of the Fermi level (methods run: r²SCAN) used 78 vCPU-minutes.", "A calculation may also rest on runs that weren't added for it."]}}